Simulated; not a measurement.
{"formula": "KMgP", "space_group": "P4/nmm", "property": "quasiparticle band gap", "method": {"name": "G₀W₀ from r²SCAN, without phonons or spin–orbit coupling", "program": "dft", "known_error": "In our tests on 44 semiconductors without heavy atoms, none an oxide, G₀W₀ from r²SCAN missed the measured band gap by 0.15 eV on average, and was more often too wide."}, "notes": ["The DFT code gives the quasiparticle levels, and our own scripts extrapolate them in plane waves and k-points and interpolate them onto a denser mesh of k-points."], "caution": "Some of these results are doubtful; see the notes after them.", "structure": {"origin_choice": 2, "cell": {"a": 4.448, "c": 7.562}, "sites": [["K", "2c", 0.25, 0.25, 0.3602], ["Mg", "2a", 0.75, 0.25, 0], ["P", "2c", 0.25, 0.25, 0.8151]], "relaxed_in": "r²SCAN", "starting_structure": "a calculated one from the Materials Project"}, "values": {"band_gap_eV": 2.93, "gap_type": "indirect, but nearly direct", "valence_top_at": "Z", "conduction_bottom_at": "Γ", "least_direct_gap_eV": 2.97, "least_direct_gap_at": "Γ", "numerical_error_eV": 0.05, "quasiparticle_weight_at_valence_top": 0.76, "quasiparticle_weight_at_conduction_bottom": 0.8, "gap_between_the_same_states_in_r²SCAN_eV": 2.3, "gap_between_the_same_states_with_bare_exchange_eV": 7.6}, "ground_state": {"method": "r²SCAN", "program": "dft", "energy_above_hull_meV_per_atom": 0, "band_gap_eV": 2.3, "magnetic_order": "none"}, "notes_on_the_results": {"notes": ["Other k-points, in another valley or along a flat band, lie so near an edge in energy that whether the gap is direct is too close to tell. Taken at face value, the valence band is 0.04 eV lower at Γ than at Z.", "On 72 k-points, with the screening and the empty bands cut off at 100 eV, G₀W₀'s gap is an unconverged 2.87 eV. Extrapolating the mesh, from 32 and 72 points, changes that by 0.00 eV. Extrapolating the basis, by runs with harder PAW files and cutoffs of up to 260 eV on a coarser mesh, and by a remainder that is fitted to higher cutoffs in small cells, changes it by +0.06 eV. The numerical error is about ±0.05 eV, mostly from the basis."]}, "run_times": {"this_property": ["G₀W₀@r²SCAN quasiparticle energies with their ground state, 6 runs (6 atoms): from 10 s (4 k-points, 390 bands, 105 eV screening cutoff) to 48 s (4 k-points, 1,448 bands, 260 eV screening cutoff) on 4 vCPUs (AMD EPYC), summing to 2.8 min.", "r²SCAN single point with band energies (6 atoms, 75 k-points, bands at 15 k-points): 6 s on 4 vCPUs (AMD EPYC).", "Together these used 11 vCPU-minutes."]}}